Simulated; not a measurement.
{"formula": "CsNaTe", "space_group": "P4/nmm", "property": "point defect", "of": {"defect": "Ba on Cs's site"}, "method": {"name": "HSE06 supercell at one k-point, with the atoms held where r²SCAN+rVV10 left them after a search in PBEsol, and corrected for its size", "program": "VASP 6.6.1, with our DFT code for the band gap and the permittivities, and pydefect 0.10.1 for the correction"}, "notes": ["Charges from +1 to −1 were calculated, in a supercell of 48 atoms whose images lie 13.6 Å apart. There, at one mean-value k-point, away from Γ, VASP relaxed ten defect structures with PBEsol, and then, with r²SCAN+rVV10, the best at each charge that the defect held. A relaxation stops, often at its first step in the second functional, once it is predicted to gain under 4 meV more in the first or 8 meV in the second, and that gain is counted. One that runs out of steps may have up to 50 meV left. The size correction (after Kumagai and Oba) uses a static permittivity of 7.3 to 7.6 by axis.", "Only the nearest neighbours are listed, so longer bonds may be left out.", "The remaining notes are on the crystal's structure and ground state.", "The gap in r²SCAN+rVV10 is typically 20 to 30% too narrow, by our tests.", "With spin–orbit coupling a gap in r²SCAN+rVV10 is usually too narrow, so it needn't be nearer the real one than the gap without."], "caution": "Some of these results are doubtful; see the notes after them.", "structure": {"origin_choice": 2, "cell": {"a": 5.278, "c": 8.508}, "sites": [["Cs", "2c", 0.25, 0.25, 0.3449], ["Na", "2a", 0.75, 0.25, 0], ["Te", "2c", 0.25, 0.25, 0.7998]], "relaxed_in": "r²SCAN+rVV10", "starting_structure": "a calculated one from the Materials Project"}, "values": {"host_band_gap_eV": 2.9, "stable_charges": [1, 0], "transition_levels": [{"charges": "+1/0", "above_valence_band_eV": 2.84, "below_conduction_band_eV": 0.06, "kind": "shallow donor"}]}, "ground_state": {"method": "r²SCAN+rVV10", "program": "our DFT code", "energy_above_hull_meV_per_atom": 0, "magnetic_order": "none"}, "notes_on_the_results": {"notes": ["VASP then ran HSE06 on two of the defect's structures and on the perfect cell, with the atoms held. Those are the states that were stable in r²SCAN or might become so, and the hybrid hasn't tested any other charge. The valence-band top is the perfect cell's highest level, moved by r²SCAN's step from its k-point to the true top, and the gap of 2.9 eV is HSE06's by our DFT code. These values leave out spin–orbit coupling, which narrows the ground state's gap by 0.25 eV.", "As the Fermi level rises through the gap, the defect's charge goes from +1 to 0. (+1/0) is shallow: no deeper state of its electron was found, and a hydrogen-like model with a calculated band mass of 0.25 free-electron masses binds it by roughly 0.061 eV. No negative state was found to be stable in the gap.", "Counting from the valence-band top, the study from r²SCAN+rVV10's energies, in the same gap, has (+1/0) shallow, about 0.061 eV from the conduction-band bottom by a hydrogen-like model.", "At a charge of +1, it has 6 Te at 3.66 to 4.36 Å, 4 Na at 3.88 Å and 3 Cs at 4.76 Å, where Cs had 6 Te at 3.87 to 4.64 Å, 4 Na at 3.95 Å and 4 Cs at 4.57 Å (of which 1 Cs is now 4.77 Å away).", "In HSE06 some of the charge is in a band at a charge of 0, so that state is left out.", "At a charge of −1 the extra electrons spread widely from each of the search's usual starting structures that settled in PBEsol, whose conduction band lies too low. So four distorted starting structures were relaxed again at a k-point where that band lies 0.47 eV higher. None gave a settled structure with those electrons localised in the gap. A DX centre isn't ruled out.", "These further numbers aren't settled. A state at a charge of 0 isn't counted, since some of the charge is in a band. If it is counted, then by HSE06's own states, at +1 and 0, (+1/0) lies 0.14 eV inside the conduction band. The energy of so spread an electron depends on the cell. At its one k-point, the perfect crystal's lowest empty level lies 0.45 eV above the conduction-band bottom, and the electron gains up to 0.07 eV by exchange with itself.", "A shallow level's depth isn't the hybrid's own, since the model takes its mass and permittivity from the study in r²SCAN. HSE06 often makes so wide a gap too narrow, by a few tenths of an eV or, in the widest, by over 2 eV, so levels may lie further from one edge or both than is given, and one just inside the true gap may be missed.", "The remaining notes are on the crystal's structure and ground state.", "Learned potentials relaxed some other structures of this formula and put them higher, and DFT didn't calculate them, so one may still be lower."], "on_the_method": {"known_error": "Twenty donors' levels were 0.13 eV from measured ones on average, but the eight deeper than 0.1 eV were 0.3 off and the worst 1.2."}}, "run_times": {"this_property": ["Our DFT code, r²SCAN single point, 2 runs (6 atoms): 7 s (36 k-points) and 8 s (150 k-points) on 4 vCPUs (AMD EPYC).", "Our DFT code, r²SCAN single point with band energies, 2 runs (6 atoms, 36 k-points): 8 s (bands at 12 k-points) and 12 s (bands at 46 k-points) on 4 vCPUs (AMD EPYC).", "Our DFT code, HSE06 single point with band energies (6 atoms, 75 k-points, bands at 2 k-points): 43 s on 16 vCPUs (Intel Xeon).", "Our DFT code, r²SCAN single point with band energies (6 atoms, 72 k-points, bands at 4 k-points): 13 s on 4 vCPUs (Intel Xeon).", "Our DFT code, r²SCAN DFPT Γ-point phonons, permittivity and Born charges with their ground state (6 atoms, 64 k-points, further k-points of its own for the field's response): 15 s on 16 vCPUs (AMD EPYC).", "pydefect, finite-size charge corrections, 10 runs: 2 to 4 s each on 4 vCPUs, summing to 28 s.", "Its runs, timed or not, include those on the perfect crystal, and the semilocal search for the defect's structures."]}}